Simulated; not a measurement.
{"formula": "C18H15ClN2O2S", "space_group": "P-1", "property": "band gap", "method": {"name": "HSE06, without phonons or spin–orbit coupling, but for the values that name the coupling", "program": "dft", "known_error": ""}, "notes": ["HSE06's band edges were sought on its k-mesh, at points where the ground state's bands lie at or near their edges, and where its own levels pointed to a narrower gap. So a place that symmetry doesn't fix is usually taken from those bands, and is only rough.", "Coordinates of k are in the reciprocal axes of the conventional cell."], "values": {"band_gap_eV": 3.81, "gap_type": "indirect", "valence_top_at": "zone-boundary point k = (0, 0.5, 0)", "conduction_bottom_at": "zone-boundary point k = (0, 0, 0.5)", "least_direct_gap_eV": 3.87, "least_direct_gap_at": "near k = (0.17, 0.34, 0.02)", "band_gap_with_spin_orbit_eV": 3.81}, "structure": {"cell": {"a": 7.88, "b": 10.061, "c": 10.409, "alpha": 86, "beta": 83.6, "gamma": 81.45}, "sites": [["C", "2i", 0.0052, 0.2368, 0.3985], ["C", "2i", 0.0201, 0.2034, 0.2697], ["C", "2i", 0.0287, 0.5968, 0.3593], ["C", "2i", 0.0617, 0.5407, 0.24], ["C", "2i", 0.1009, 0.1057, 0.5947], ["C", "2i", 0.1152, 0.7512, 0.8035], ["C", "2i", 0.143, 0.1808, 0.4804], ["C", "2i", 0.1436, 0.6771, 0.5537], ["C", "2i", 0.166, 0.6208, 0.4244], ["C", "2i", 0.224, 0.0641, 0.6794], ["C", "2i", 0.2314, 0.5061, 0.1872], ["C", "2i", 0.2629, 0.6747, 0.7474], ["C", "2i", 0.2742, 0.4361, 0.0633], ["C", "2i", 0.312, 0.207, 0.448], ["C", "2i", 0.3321, 0.5828, 0.3632], ["C", "2i", 0.3897, 0.097, 0.6488], ["C", "2i", 0.4361, 0.1657, 0.5329], ["C", "2i", 0.4644, 0.1778, 0.8817], ["H", "2i", 0.0299, 0.9156, 0.3814], ["H", "2i", 0.0439, 0.4797, 0.8104], ["H", "2i", 0.1032, 0.3821, 0.5979], ["H", "2i", 0.134, 0.1394, 0.2298], ["H", "2i", 0.1582, 0.4224, 0.0205], ["H", "2i", 0.1919, 0.008, 0.7694], ["H", "2i", 0.3458, 0.2633, 0.3586], ["H", "2i", 0.3476, 0.3368, 0.0821], ["H", "2i", 0.3549, 0.4913, 0.993], ["H", "2i", 0.3739, 0.6404, 0.8004], ["H", "2i", 0.3326, 0.166, 0.9195], ["H", "2i", 0.4438, 0.5963, 0.4105], ["H", "2i", 0.4515, 0.8439, 0.0408], ["H", "2i", 0.433, 0.813, 0.4902], ["H", "2i", 0.4727, 0.278, 0.8363], ["O", "2i", 0.2931, 0.9178, 0.2929], ["O", "2i", 0.4801, 0.075, 0.1752], ["N", "2i", 0.2737, 0.637, 0.6268], ["N", "2i", 0.3648, 0.5279, 0.2487], ["S", "2i", 0.4617, 0.9426, 0.2347], ["Cl", "2i", 0.1029, 0.7913, 0.9643]], "relaxed_in": "r²SCAN+rVV10", "starting_structure": "a measured one from the Crystallography Open Database"}, "ground_state": {"method": "r²SCAN+rVV10", "program": "dft", "energy_above_hull_meV_per_atom": 258, "band_gap_eV": 3.1, "magnetic_order": "none"}, "notes_on_the_results": {"notes": ["Spin–orbit coupling doesn't change the gap in r²SCAN on this structure, and so is taken not to change HSE06's.", "The remaining notes are on the crystal's structure and ground state.", "Its volume ends 6% smaller than in the measured structure from which it began. The calculation leaves out thermal and zero-point expansion."]}, "run_times": {"this_property": ["HSE06 single point with band energies (78 atoms, 8 k-points, bands at 6 k-points): 48 s on 32 vCPUs (Intel Xeon).", "r²SCAN single point, 2 runs (78 atoms): 9 s (12 k-points) and 62 s (60 k-points) on 16 vCPUs (Intel Xeon).", "r²SCAN single point with band energies, 2 runs (78 atoms, 12 k-points): 1.7 min (bands at 67 k-points) and 1.9 min (bands at 83 k-points) on 16 vCPUs (Intel Xeon).", "r²SCAN+SOC single point with band energies (78 atoms, 12 k-points, with a search for the band edges over many further k-points): 58 s on 16 vCPUs (Intel Xeon).", "Together these used 2.0 vCPU-hours.", "Of these, the runs added for a study of the band edges with spin–orbit coupling (methods run: r²SCAN, r²SCAN+SOC) used 92 vCPU-minutes.", "A calculation may also rest on runs that weren't added for it."]}}